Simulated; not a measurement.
{"step": "Mo(CH3)Br3* → MoBr3* + CH3*", "face": "Mo(110)", "about": "Part of a network of reactions for the thermal atomic layer deposition of Mo on itself. The slab was cut from the crystal at rev-vdW-DF2's lattice (a = 3.149 Å), and is 6.7 Å thick, with its lowest 50% of atoms held. In rev-vdW-DF2's tests of this slab with Cl, CO and an adatom, a finer k-mesh than the energies' moved an energy of adsorption by up to 0.03 eV (1.5%), a wider cell (where the site was the same) by 0.02 eV (0.8%), and more held layers by 0.02 eV (0.9%), where the percentages are of those energies' mean size. ", "method": "Plane-wave PAW DFT in our DFT code. rev-vdW-DF2 made the structures and vibrations, from starts that learned potentials proposed, and r²SCAN+rVV10, optB88-vdW and RPBE are single points on those structures. optB88-vdW is close kin to rev-vdW-DF2, so their agreement shows little, and RPBE has no dispersion, so it binds large fragments too weakly. A star marks what is adsorbed. Each fragment is alone in its cell on a clean face, where a film that grows is crowded and rough. Energies are electronic, with no zero-point energy unless they say so. The slab is Mo64, with its lowest 32 atoms held, in a cell of 1.12 nm² by 22.5 Å, with a dipole correction. Its k-mesh is 2×2 shifted for structures and 3×3 for energies, which are extrapolated from a Gaussian smearing of 0.2 eV. Each energy had a search for lower electronic states. rev-vdW-DF2's also tested for a magnet, and the other methods have spin only where it found one. Wavenumbers are with the slab held still, so by the reduced mass the stretch of a bond to one of its atoms is too low, by up to about half where that atom is much the lighter. Reactants and products are each at their lowest found, and apart, from runs that aren't among those timed here. Atoms count as bonded within 1.22 times the sum of their covalent radii plus 0.1 Å, and hollows of different stacking aren't told apart.", "search": "The learned potential PET-MAD began 18 scans and 40 guesses with the bonds half made, and refined the lowest, which it also tried at 24 other places. Another learned potential climbed from 32 copies of the lowest tops. DFT tried 3 of the lowest paths, and a lower one may exist. Moves between sites and conformers are taken to be faster than the step. One calculator jumped between all these structures, which is the likely cause of any warning on its trajectory's energy.", "known_errors": ["Against 15 barriers of small molecules on Ru, Rh, Ir and NiAl, derived from measurements (three are those of functionals that match molecular beams, one of them RPBE), the mean absolute error was 0.41 eV (46% of the mean size) in rev-vdW-DF2, 0.50 (55%) in r²SCAN+rVV10, 0.35 (39%) in optB88-vdW and 0.16 (18%) in RPBE. On average rev-vdW-DF2 put the 7 from the gas 0.56 eV (77%) too low, the 5 splittings on the surface 0.29 eV (31%) too low and the 3 recombinations 0.28 eV (22%) too high. In rev-vdW-DF2, 29 differences between them of over 0.2 eV (0.87 on average) were 58% off, and 86% had the right sign. So rev-vdW-DF2 missed our pass mark (0.2 eV and 25%, with differences under 50% off and 85% right in sign). RPBE met it. Trends between faces are barely tested. No measured case had a halogen, a precursor or a large ligand, or was on Mo or a silicide.", "In all 26 whole reactions that were checked against tabulated enthalpies (of metal halides, carbonyls and RuO₄), all four methods put the way from the gaseous precursor to the film too far uphill, by a mean 1.6 to 1.9 eV a molecule (47% to 57% of the mean size). Their spread doesn't show this error, and how it's shared among the steps is unknown.", "A random 162 steps were searched again on PET-MAD alone, about three times as hard and from another seed. In rev-vdW-DF2 its top was over 0.1 eV lower (about 14% of a typical barrier) in 24, and that much higher in 11. Only 10 of the lower ones were converged saddles that lead to the products, and those were at most 0.5 eV lower.", "As a test of the program alone, VASP made r²SCAN+rVV10 single points on the same structures for 1099 steps of smaller fragments without spin. Its barriers differed from our DFT code's by a mean 0.004 eV (0.6% of their mean size), and by at most 0.03."], "outcome": "On the lowest proposed path DFT couldn't converge this step's saddle, so the barrier is only an estimate, which may be too high or too low. The top is no stationary point: DFT relaxed it with its reacting coordinates held where PET-MAD's path was highest, and with springs on any other bond within the adsorbate that was about to part. ", "in_rev-vdW-DF2": {"apart": {"Mo(CH3)Br3*": "Mo to 3 Mo; Br to 3 Mo (×3); C to 1 Mo; H to 1 Mo", "CH3*": "C to 3 Mo"}, "at_the_top": {"bonds_to_the_slab_Å": {"Mo1–Mo(s)": [2.44, 2.57, 2.69], "Br2–Mo(s)": [2.73, 2.77, 2.88], "Br3–Mo(s)": [2.74, 2.82, 3.04], "Br4–Mo(s)": [2.71, 2.83, 3.06], "C5–Mo(s)": [2.33]}, "own_bonds_Å": {"Mo1–Br2": 2.94, "Mo1–Br3": 2.66, "Mo1–Br4": 2.75, "Mo1–C5": 2.39, "C5–H6": 1.13, "C5–H7": 1.14, "C5–H8": 1.1}, "bader_charge_e": -1.52, "bader_charges_e": {"Mo1": 0.52, "Br2": -0.52, "Br3": -0.53, "Br4": -0.52, "C5": -0.45, "H6": -0.01, "H7": -0.03, "H8": 0.02}, "work_function_eV": {"clean": 4.84, "with_it": 4.15}, "d_band_centre_of_the_bonded_atoms_when_clean_eV": -0.21, "largest_move_of_a_slab_atom_Å": 0.11, "wavenumbers_cm-1": "47 61 67 72 89 105 115 118 126 131 172 176 187 205 335 401 551 651 1204 1317 1368 2546 2719 2975", "structure_Å": "Mo1 0.00 0.00 1.97; Br2 2.91 0.33 2.25; Br3 -0.77 2.52 2.36; Br4 0.84 -2.59 2.32; C5 -2.26 -0.73 2.21; H6 -1.93 -0.07 3.05; H7 -3.31 -0.30 2.15; H8 -2.33 -1.75 2.61; Mo(s) -1.33 -0.76 0.07; Mo(s) 0.56 1.82 0.07; Mo(s) 1.46 -0.71 -0.02; Mo(s) 3.23 1.89 0.03; Mo(s) 4.25 -0.75 0.07; Mo(s) -2.23 1.92 0.03; Mo(s) -0.41 4.44 0.02; Mo(s) -0.41 -3.31 0.03; Mo(s) 2.38 -3.34 0.06"}}, "notes": ["MoBr3* has no energy, as it relaxed to MoBr* + 2 Br*.", "Past the top further bonds part, to give MoBr2* + CH3* + Br*, so the path doesn't end at the equation's products, and any backward rate follows only from detailed balance."], "run_times": ["a search for a fragment's poses with the learned potential PET-MAD (72 atoms): 364 s on 16 vCPUs (AMD EPYC).", "a search for a step's saddles with the learned potential PET-MAD (72 atoms): 1,498 s on 16 vCPUs (Intel Xeon).", "rev-vdW-DF2 search for a saddle and its ends in our DFT code, with the learned potential PET-MAD choosing the steps, 2 runs (72 atoms): 875 to 1,991 s each on 16 vCPUs (AMD EPYC, Intel Xeon).", "rev-vdW-DF2 relaxation of a slab in our DFT code (64 atoms): 29 s on 16 vCPUs (AMD EPYC).", "rev-vdW-DF2 single point on a slab in our DFT code, with a search for lower electronic states, 3 runs (64 to 72 atoms): 19 to 433 s each on 16 vCPUs (AMD EPYC, Intel Xeon).", "r²SCAN+rVV10 single point on a slab in our DFT code, with a search for lower electronic states, 2 runs (64 to 72 atoms): 123 to 168 s each on 16 vCPUs (AMD EPYC).", "optB88-vdW single point on a slab in our DFT code, with a search for lower electronic states, 2 runs (64 to 72 atoms): 37 to 73 s each on 16 vCPUs (AMD EPYC, Intel Xeon).", "RPBE single point on a slab in our DFT code, with a search for lower electronic states, 2 runs (64 to 72 atoms): 32 to 45 s each on 16 vCPUs (AMD EPYC).", "searches for saddles and their ends with a learned potential, and not DFT (72 atoms): 29 s on one shared H100.", "rev-vdW-DF2 force constants of an adsorbate by finite differences in our DFT code, 2 runs (72 atoms): 340 to 858 s each on 16 vCPUs (AMD EPYC, Intel Xeon)."]}